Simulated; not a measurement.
{"formula": "Ag2VO2(AsO4)", "space_group": "P-1", "property": "point defect", "of": {"defect": "F on O's site", "site": ["O", "2i", 0.1653, 0.9966, 0.2579]}, "method": {"name": "r²SCAN supercell at one k-point, searched from several starting structures in PBEsol, relaxed in VASP, given its energies by single points in our DFT code, corrected for its size, and set against HSE06's band edges", "program": "VASP 6.6.1 for the supercells' structures, with our DFT code for their energies, our DFT code for the band edges and the permittivity, and pydefect 0.10.1 for the correction", "known_error": "Twenty donors' levels were 0.15 eV from measured ones on average, but the seven deeper than 0.1 eV were 0.4 off and the worst 1.4; formation energies were 0.5 eV off for Schottky and Frenkel pairs, nearly all in halides, and a like calculation of neutral oxygen vacancies was 0.8 eV off. All those tests but the oxygen vacancies' had VASP's energies for the supercells, and not our DFT code's. The cells weren't relaxed again in our DFT code, which would usually change the energies only slightly."}, "notes": ["Only the nearest neighbours are listed, so longer bonds may be left out. In such a compound of V, HSE06's gap may be too wide as well as too narrow, and the levels' depths err with it. The edges' error also passes into the formation energies of charged states, and of those with a shallow or localised carrier.", "The remaining notes are on the crystal's structure and ground state.", "r²SCAN puts Cu's and Ag's filled d levels too high, so such a compound's gap is typically 0.8 to 1.5 eV too narrow, and can close."], "caution": "The crystal's structure or ground state is in some doubt; see the notes after the results.", "structure": {"cell": {"a": 6.424, "b": 6.376, "c": 7.098, "alpha": 92.69, "beta": 115.85, "gamma": 89.47}, "sites": [["Ag", "2i", 0.1098, 0.3851, 0.2106], ["Ag", "2i", 0.3136, 0.5956, 0.6514], ["V", "2i", 0.1196, 0.08, 0.7296], ["As", "2i", 0.3461, 0.8504, 0.1906], ["O", "2i", 0.0022, 0.7952, 0.4999], ["O", "2i", 0.1653, 0.9966, 0.2579], ["O", "2i", 0.2103, 0.2685, 0.9083], ["O", "2i", 0.2259, 0.8114, 0.926], ["O", "2i", 0.3963, 0.6191, 0.3075], ["O", "2i", 0.4075, 0.0053, 0.7201]], "relaxed_in": "r²SCAN", "starting_structure": "a calculated one from the Materials Project"}, "values": {"host_band_gap_eV": 2.91, "stable_charges": [1, -1], "transition_levels": [{"charges": "+1/-1", "above_valence_band_eV": 1.9, "below_conduction_band_eV": 1.0}], "formation_energy_with_fermi_level_at_valence_band_top_eV": {"+1": -0.71, "-1": 3.09}, "formation_energy_with_fermi_level_in_mid_gap_eV": 0.74, "growth_for_these_energies": {"favours_the_defect": "most", "chemical_potentials_from_elements_at_0_K_eV": {"F": -2.55, "O": -1.12}, "in_equilibrium_with": ["elemental Ag", "solid AgAsO₃ from the Materials Project", "solid Ag₃AsO₄ (structure by analogy)", "solid AgV₃O₈ from Alexandria", "solid AgVOF₄ from the Materials Project"]}}, "ground_state": {"method": "r²SCAN", "program": "our DFT code", "energy_above_hull_meV_per_atom": 1, "magnetic_order": "none"}, "notes_on_the_results": {"notes": ["Charges from +1 to −1 were calculated, in a supercell of 100 atoms whose images lie 9.8 Å apart. There, at one mean-value k-point, away from Γ, VASP relaxed 14 defect structures with PBEsol, and then, with r²SCAN, the best at each charge that the defect held. A relaxation stops, often at its first step in the second functional, once it is predicted to gain under 4 meV more in the first or 8 meV in the second, and that gain is counted. One that runs out of steps may have up to 50 meV left. The size correction (after Kumagai and Oba) uses a static permittivity of 9 to 27 by axis. Of three sites it is on the one that is lowest at a charge of +1, by 0.04 and 0.24 eV in PBEsol. Its other charges were started only there, and on another site its levels may differ. Of the six sites that O has, only three were calculated.", "Aligned by the mean electrostatic potential, HSE06's valence-band top lies 0.77 eV below r²SCAN's, and its conduction-band bottom 0.49 eV above r²SCAN's, whose gap is 1.65 eV with the supercell's settings. Unless it is said below, a deep level stays put while those edges move, so its depth changes by that edge's shift.", "The formation energies and levels are from single points in our DFT code with r²SCAN, at the same k-point, on the structures that VASP relaxed: the perfect cell's and the defect's at charges of +1, 0 and −1, and also as the trapped electron distorts it. The elements' energies are our DFT code's too, as the chemical potentials are. The structures, the spins, the orbitals that decide which states count and the relaxation that follows a capture are VASP's. So are r²SCAN's own gap and band edges above.", "The level (+1/−1) takes more than one electron at once (negative U), and there the charge 0 lies 0.31 eV higher with its electron self-trapped (and its self-interaction taken out).", "At a charge of +1, it has 1 As at 1.78 Å and 1 V at 2.18 Å, where O had 1 As at 1.69 Å and 1 V at 1.94 Å. At a charge of −1, it has 1 V at 1.81 Å, where O had 1 As at 1.69 Å and 1 V at 1.94 Å (of which 1 As is now 3.33 Å away), and one As atom has moved 1.5 Å away from the defect's site.", "The following capture's numbers are only for information, and aren't settled, since one of its two states is never stable. At a charge of 0 the defect can capture a hole from the valence-band top, which frees 2.22 eV. The atoms then move, and give 0.56 eV to phonons, so the emission peaks at 1.66 eV. Of that relaxation, 0.22 eV is the correction for the cell's size, mostly for the ions' polarisation beyond it. The motion and its forces are only those within the cell. By the forces that set off that motion, the phonons' mean energy is 72 meV, and so the Huang–Rhys factor is 7.7. That makes the band 0.47 eV wide at half its height in the cold, and 0.50 eV at 300 K. The two states' parabolas cross 1.2 eV up, which is the classical barrier to capture without light. Any error in HSE06's gap passes into these energies. This capture is at the level (+1/0), 2.22 eV above the valence-band top and 0.69 eV below the conduction-band bottom. That isn't among the levels above, since the state at a charge of 0 misses being stable by 0.31 eV where it comes nearest. In that state the electron traps itself. 74% of its orbital is on one V. The V's 5 bonds to O, of 1.64 to 2.17 Å, lengthen by between 0.02 and 0.08 Å, and its bond to F, of 2.18 Å, shortens by 0.01 Å. Stiff modes rule the phonons' mean energy, so the Huang–Rhys factor is a lower bound. The hole is taken from its band's edge, though by this method it first traps itself in this crystal, by 0.36 eV, which would lower the zero-phonon line by as much. In our tests in GaN, this method's emission peaks were 0.15 to 0.9 eV too low.", "With the Fermi level at the valence-band top, the formation energy is 1.50 eV at a charge of 0. By these runs that charge is never stable.", "F₂ and O₂ are taken as no richer than at 1000 K and 1 bar, and all else is at 0 K. With the Fermi level less than 0.71 eV above the valence-band top its energy is below zero, so it would form until it had pushed the Fermi level back.", "The remaining notes are on the crystal's structure and ground state.", "The crystal's relaxation moved far from the starting structure."]}, "run_times": {"this_property": ["Our DFT code, r²SCAN single point (20 atoms, 36 k-points): 11 s on 4 vCPUs (AMD EPYC).", "Our DFT code, HSE06 single point with band energies (20 atoms, 36 k-points, bands at 8 k-points): 3.4 min on 16 vCPUs (AMD EPYC).", "Our DFT code, r²SCAN single point with band energies (20 atoms, 72 k-points, bands at 4 k-points): 10 s on 16 vCPUs (AMD EPYC).", "Our DFT code, r²SCAN DFPT Γ-point phonons, permittivity and Born charges with their ground state (20 atoms, 72 k-points, further k-points of its own for the field's response): 2.2 min on 16 vCPUs (AMD EPYC).", "Our DFT code, r²SCAN DFPT Γ-point phonons with their ground state (20 atoms, 240 k-points): 4.2 min on 16 vCPUs (AMD EPYC).", "pydefect, finite-size charge corrections, 18 runs: 2 to 6 s each on 4 vCPUs, summing to 53 s.", "Our DFT code, r²SCAN single point, 5 runs (100 atoms, 1 k-point): from 44 s (charged cell) to 90 s (spin-polarised) on 4 vCPUs (Intel Xeon), summing to 4.6 min.", "Our DFT code, r²SCAN single point with band energies (20 atoms, 72 k-points, bands at 15 k-points): 35 s on 4 vCPUs (Intel Xeon).", "Its runs, timed or not, include those on the perfect crystal, and any on an element, but not those behind its hull of competing phases."]}}